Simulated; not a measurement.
{"formula": "HfFe6Sn6", "space_group": "P6/mmm", "property": "electric field gradients and quadrupole couplings", "method": {"name": "r²SCAN", "program": "dft", "known_error": "In our tests on 74 crystals, none a known magnet or with a U, 83 quadrupole couplings lay typically 10% from the measured ones, but small ones can be far off, and in four salts with nearly degenerate d orbitals Fe's Mössbauer splittings were mostly 1.6 to 3 times too large."}, "notes": ["The gradients are for atoms at rest. Vzz is the tensor's principal value of largest size. A coupling is the size of eQVzz/h, for the isotope's tabulated quadrupole moment Q (Stone, IAEA, INDC(NDS)-0833, 2021). A site's number counts its element's sites in the structure's order.", "Spin–orbit coupling is left out, which can move the gradients at and beside Hf and Sn. In our tests it moved some heavy elements' by next to nothing, and Bi's in Bi₂Se₃ by over half.", "The gradients are those of the magnetic state, whose order, uneven filling of the orbitals or slight distortion can give a site a gradient or an asymmetry that the structure's symmetry forbids. Where it makes a site's atoms differ, the largest is given. An NQR line leaves out the hyperfine field of that order, which would split it.", "The remaining notes are on the crystal's structure and ground state.", "r²SCAN puts the magnetic metals Cr, Fe and Co too low in energy beside many of their compounds, so one that has been made can seem unstable, most of all where that element is among its competing phases. r²SCAN puts grey tin, the reference for Sn, about 0.1 eV per atom too far below white tin, the metal (against the real difference in Mehl et al., arXiv:2010.07168). So a metal's formation energy can be about 0.1 eV too high for each Sn atom, as our fit to measured intermetallics also finds, with a wide scatter. That changes its energy above the hull only where elemental Sn is a competing phase.", "r²SCAN can give a metal moments that are too large, or that the real one lacks, and can choose the wrong order."], "caution": "Some of these results are doubtful; see the notes after them.", "values": {"sites": {"Hf": {"Vzz_1e21_V_per_m2": -6.59, "asymmetry": 0.0, "Vzz_axis": "along c (towards a neighbouring Sn)", "isotope": "177Hf", "quadrupole_coupling_size_MHz": 537, "highest_NQR_line_MHz": 115}, "Fe": {"Vzz_1e21_V_per_m2": 3.49, "asymmetry": 0.83}, "Sn1": {"Vzz_1e21_V_per_m2": -12.3, "asymmetry": 0.0}, "Sn2": {"Vzz_1e21_V_per_m2": -21.5, "asymmetry": 0.0}, "Sn3": {"Vzz_1e21_V_per_m2": -5.31, "asymmetry": 0.0}}}, "structure": {"cell": {"a": 5.35, "c": 8.935}, "sites": [["Hf", "1a", 0, 0, 0], ["Fe", "6i", 0.5, 0, 0.2476], ["Sn", "2c", "1/3", "2/3", 0], ["Sn", "2d", "1/3", "2/3", 0.5], ["Sn", "2e", 0, 0, 0.3268]], "relaxed_in": "r²SCAN", "starting_structure": "a guess, made by putting other elements into another crystal's structure, and relaxing or resizing it with learned potentials"}, "ground_state": {"method": "r²SCAN", "program": "dft", "energy_above_hull_meV_per_atom": 65, "magnetic_order": "antiferromagnetic"}, "notes_on_the_results": {"notes": ["At Fe, Sn1, Sn2 and Sn3, a coarser mesh of k-points may change the gradient by up to a quarter, or by 0.04 × 10²¹ V/m² where it is small.", "Where the asymmetry is near 1, Vzz's sign and axis say little."]}, "run_times": {"this_property": ["r²SCAN single point with electric field gradients, 2 runs (13 atoms, spin-polarised): 87 s (486 k-points) and 1.9 min (1,008 k-points) on 16 vCPUs (Intel Xeon)."]}}